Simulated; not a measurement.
{"material": "Cu₃Sn with Ga on 1 of 10 Sn sites", "family": "alloyed compounds of solder joints and wire bonds", "design": {"compound": "Cu3Sn", "pad_additive": "none", "pad_percent": 40, "solder_additive": "Ga", "solder_percent": 10}, "formula": "Cu30Sn9Ga", "started_from": "a measured structure of the plain compound (Müller and Lidin, Acta Crystallographica B, 2014; Crystallography Open Database 2310774)", "space_group_of_that_start": "Cmcm", "method": "r²SCAN, at 0 K, with the cell and atoms relaxed and without spin–orbit coupling", "check_against_measurements": {"summary": "For plain compounds the change of volume passed its check against diffraction, where differences between two missed by 1.6 percentage points (root mean square, 106 crystals), or 2.1 for those of Fe and Co (19). So did an additive's effect on it in alloys without Fe or Co, missing by 0.8 in 10 series. The heat was compared with calorimetry on 52 crystals, and on 11 additions, whose effects it missed by 3.7 kJ for each mole of atoms, against a bar of 2.5, and the energy above rivals is unchecked.", "properties": {"change of volume": {"bar": "missed, with an error in an additive's effect of 1.01 percentage points in alloys with Fe or Co, the only ones that missed, against a bar of 1 and 1.7 for predicting no change", "least_change_taken_as_resolved": "2.2 percentage points"}, "heat of reaction": {"bar": "missed, with an error in a change of 11 kJ for each mole of atoms, against a bar of 8 and 27 for predicting no change", "least_change_taken_as_resolved": "11.1 kJ/mol of atoms"}}}, "warnings": "The compound is in the lowest of the ordered structures that were tried, which isn't always the one that is known, and it may form only when hot or under pressure. Most measured compounds of Cu, Ni, Fe and Co give out more heat than is calculated, so a positive heat needn't mean that one doesn't form. The rivals are the elements and a list of binary compounds, calculated in the same way, with no solid solutions or ternary compounds. Phonons aren't tested.", "volume_change_on_forming_from_the_solid_elements_percent": -9.33, "heat_of_formation_kJ_per_mole_of_atoms": -0.95, "energy_above_its_rivals_kJ_per_mole_of_atoms": 2.22, "rivals_lowest_mixture_by_shares_of_the_atoms": {"Cu": 0.469, "Cu9Ga4": 0.081, "CuSn": 0.45}, "largest_move_of_an_atom_on_relaxing_angstrom": 0.19, "largest_strain_of_the_cells_shape_percent": 0.8, "passes_the_test_of_stability": true, "test_of_stability": "On relaxing, no atom moves by over 0.6 Å and the cell's shape strains by at most 12%. The crystal also lies at most 5 kJ for each mole of atoms above its rivals, or, if the compound without additives already lies above its own rivals, at most 5 kJ more than that.", "volume_cubic_angstrom_per_atom": 13.839, "density_g_per_cm3": 9.133, "structure_before_relaxing": {"cell_angstrom": [[4.2878, 0.0, 0.0], [0.0, 2.7312, 23.6456], [0.0, -2.7312, 23.6456]], "symbols": ["Cu", "Cu", "Cu", "Cu", "Cu", "Cu", "Cu", "Cu", "Cu", "Cu", "Cu", "Cu", "Cu", "Cu", "Cu", "Cu", "Cu", "Cu", "Cu", "Cu", "Cu", "Cu", "Cu", "Cu", "Cu", "Cu", "Cu", "Cu", "Cu", "Cu", "Sn", "Sn", "Ga", "Sn", "Sn", "Sn", "Sn", "Sn", "Sn", "Sn"], "fractional_positions": [[0.0, 0.9691, 0.9691], [0.5, 0.0309, 0.0309], [0.0, 0.8696, 0.8696], [0.5, 0.1304, 0.1304], [0.0, 0.7692, 0.7692], [0.5, 0.2308, 0.2308], [0.0, 0.6692, 0.6692], [0.5, 0.3308, 0.3308], [0.0, 0.5686, 0.5686], [0.5, 0.4314, 0.4314], [0.0, 0.7775, 0.2545], [0.5, 0.2225, 0.7455], [0.5, 0.7455, 0.2225], [0.0, 0.2545, 0.7775], [0.0, 0.1693, 0.6625], [0.5, 0.8307, 0.3375], [0.5, 0.3375, 0.8307], [0.0, 0.6625, 0.1693], [0.0, 0.0683, 0.5631], [0.5, 0.9317, 0.4369], [0.5, 0.4369, 0.9317], [0.0, 0.5631, 0.0683], [0.0, 0.968, 0.464], [0.5, 0.032, 0.536], [0.5, 0.536, 0.032], [0.0, 0.464, 0.968], [0.0, 0.8673, 0.3651], [0.5, 0.1327, 0.6349], [0.5, 0.6349, 0.1327], [0.0, 0.3651, 0.8673], [0.0, 0.4662, 0.4662], [0.5, 0.5338, 0.5338], [0.0, 0.3662, 0.3662], [0.5, 0.6338, 0.6338], [0.0, 0.2661, 0.2661], [0.5, 0.7339, 0.7339], [0.0, 0.1663, 0.1663], [0.5, 0.8337, 0.8337], [0.0, 0.0668, 0.0668], [0.5, 0.9332, 0.9332]]}, "structure_after_relaxing": {"cell_angstrom": [[4.2832, -0.0, 0.0], [0.0, 2.7107, 23.8386], [0.0, -2.7107, 23.8386]], "symbols": ["Cu", "Cu", "Cu", "Cu", "Cu", "Cu", "Cu", "Cu", "Cu", "Cu", "Cu", "Cu", "Cu", "Cu", "Cu", "Cu", "Cu", "Cu", "Cu", "Cu", "Cu", "Cu", "Cu", "Cu", "Cu", "Cu", "Cu", "Cu", "Cu", "Cu", "Sn", "Sn", "Ga", "Sn", "Sn", "Sn", "Sn", "Sn", "Sn", "Sn"], "fractional_positions": [[0.0, 0.96796, 0.96796], [0.5, 0.02878, 0.02878], [0.0, 0.8692, 0.8692], [0.5, 0.1295, 0.1295], [0.0, 0.77309, 0.77309], [0.5, 0.23117, 0.23117], [0.0, 0.67083, 0.67083], [0.5, 0.33415, 0.33415], [0.0, 0.56901, 0.56901], [0.5, 0.42965, 0.42965], [0.0, 0.77628, 0.25231], [0.5, 0.2202, 0.74519], [0.5, 0.74519, 0.2202], [-0.0, 0.25231, 0.77628], [0.0, 0.17429, 0.65205], [0.5, 0.82877, 0.33929], [0.5, 0.33929, 0.82877], [0.0, 0.65205, 0.17429], [-0.0, 0.0799, 0.55716], [0.5, 0.93217, 0.43864], [0.5, 0.43864, 0.93217], [-0.0, 0.55716, 0.0799], [0.0, 0.96983, 0.46306], [0.5, 0.03836, 0.53446], [0.5, 0.53446, 0.03836], [-0.0, 0.46306, 0.96983], [-0.0, 0.86702, 0.36354], [0.5, 0.14615, 0.61917], [0.5, 0.61917, 0.14615], [-0.0, 0.36354, 0.86702], [0.0, 0.46447, 0.46447], [0.5, 0.5332, 0.5332], [0.0, 0.36604, 0.36604], [0.5, 0.63473, 0.63473], [0.0, 0.26722, 0.26722], [0.5, 0.73593, 0.73593], [0.0, 0.16595, 0.16595], [0.5, 0.83479, 0.83479], [0.0, 0.0654, 0.0654], [0.5, 0.9311, 0.9311]]}, "additives_sites": "One ordered arrangement, the lowest that the learned potential PET-MAD found on relaxing candidates. It also gave the starting volume.", "unused_percentage": "Where the design's additive is \"none\", nothing is added, and the percentage beside it has no effect.", "run_times": ["search of arrangements with the learned potential PET-MAD (40 atoms): 18 s on 16 vCPUs (AMD EPYC).", "r²SCAN relaxation of the cell, 2 runs (40 atoms): 869 to 4,928 s each on 16 vCPUs (AMD EPYC, Intel Xeon).", "r²SCAN bands in the DFT code (40 atoms): 251 s on 16 vCPUs (AMD EPYC)."]}